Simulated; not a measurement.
{"material": "Zn(0001) on Sr-ended SrHfO₃(101) (orthorhombic perovskite structure)", "family": "metal films on oxides and halides", "design": {"metal": "Zn(0001)", "substrate": "SrHfO3(101):Sr"}, "interface": "Zn(0001) on Sr-ended SrHfO₃(101) (orthorhombic perovskite structure)", "metal_structure": "hcp", "model": "A clean film on a clean face, at 0 K. It is strained to a common cell with at least six of its atoms to a layer, and never to a smaller one or a multiple of that, even where the two lattices match, so it usually meets the face at many different sites. The work of adhesion is the work to part them, or twice the metal's surface energy if that is less. The contact angle follows from it by the Young–Dupré equation.", "method": "r²SCAN+rVV10 with PAW at 450 eV, in the DFT code. The learned potential PET-MAD searched for the face's reconstruction and the film's placing, and DFT relaxed the lowest that it found, with the ceramic's lower half held and the film's outer layers rigid. There is no dipole correction. Each material's crystal and surface energy, and an insulator's band edges, were calculated once beforehand, and aren't among this design's timed runs.", "check_against_measurements": {"summary": "The work of adhesion was compared with published wetting, mostly read at second hand (Harding 1970, Ogino 1973, Li 1992, Gladkikh 2015, and others). Nearly all is of liquid drops, whose works were divided by 0.78, the median ratio of the liquids' measured tensions to the calculated surface energies. On 46 pairs, changes were 0.73 J/m² off, against 0.84 for predicting none, but changes of substrate alone were no better than predicting none, and Fe, Co and Ni on silica came out about 1 J/m² too low. So the least change is supported only for a change of metal. A single contact angle, fitted to all pairs, does better, at 0.60. Pairs that reacted in the laboratory were left out, though some are allowed here, such as Ti on MgO. The angle was not scored, and the height and the barrier are unchecked. Three pairs that were found later, on Y₂O₃ and BaTiO₃, were missed by 0.4 to 0.6 J/m², and leave those figures nearly as they are. Only 16 of the listed crystals were compared, so the rest are unchecked, as are films of Sb, Bi and compounds.", "properties": {"work of adhesion": {"bar": "missed, with an error in a change of 0.73 J/m² where at most 0.45 was allowed, and 73% of signs right where 80% were needed", "least_change_taken_as_resolved": "0.8 J/m²"}}, "failed": {"a work of adhesion's change between two substrates": "an error in a change of 0.68 J/m², against a bar of 0.45 and 0.60 for predicting no change"}}, "warnings": ["This face's ending names its highest atoms, or an ionic crystal's highest cation, which needn't make up its whole outer plane."], "work_of_adhesion_J_per_m2": 0.94, "work_to_part_J_per_m2": 0.94, "work_to_part_before_sides_relax_J_per_m2": 1.53, "work_to_part_by_PET_MAD_J_per_m2": 0.79, "given_back_as_sides_relax_J_per_m2": {"film": 0.5, "ceramic": 0.09}, "contact_angle_degrees": 51, "metal_surface_energy_J_per_m2": 0.58, "ceramic_surface_energy_mean_of_both_faces_J_per_m2": 1.5, "first_layer_above_highest_ceramic_atom_angstrom": 2.66, "first_layer_to_nearest_ceramic_atom": {"Zn–O": {"least_angstrom": 1.95, "mean_angstrom": 3.19, "film_atoms": 23, "film_atoms_near_the_least": 7, "near_means_within_angstrom": 0.35}, "Zn–Hf": {"least_angstrom": 3.97, "mean_angstrom": 5.02, "film_atoms": 23, "film_atoms_near_the_least": 7, "near_means_within_angstrom": 0.35}, "Zn–Sr": {"least_angstrom": 3.14, "mean_angstrom": 3.36, "film_atoms": 23, "film_atoms_near_the_least": 18, "near_means_within_angstrom": 0.35}}, "in_the_top_angstrom_of_a_cell_of_the_bare_face": "4 O and 4 Sr", "area_angstrom2": 132.8, "film_principal_strains": [0.0311, -0.0564], "angle_as_laid_between_film_shortest_in_plane_bond_and_face_shortest_repeat_degrees": 8.1, "k_mesh": [2, 2, 1], "electron_barrier_with_HSE06_edges_eV": 2.33, "ceramic_HSE06_gap_on_its_mesh_eV": 5.88, "barrier_range_over_the_middle_atoms_eV": 0.29, "barrier_definition": "The bulk's HSE06 conduction edge, lined up on the electrostatic potential at the slab's middle atoms, less the slab's r²SCAN+rVV10 Fermi level. The range is the span of those atoms' line-ups. That span is between single sites of a thin, relaxed slab, and isn't the mean's error. In 173 test designs the innermost atoms alone moved the mean by at most about 0.25 eV.", "bulk_HSE06_and_r2SCAN_edges_seconds_on_16_CPUs": 79, "crystals": ["SrHfO₃ is indexed in Pnma, with a = 5.781 Å, b = 8.139 Å, c = 5.754 Å, as DFT relaxed it. It started from the Materials Project's entry mp-3378, which PET-MAD relaxed first."], "structure_relaxed_by_PET_MAD": {"cell_angstrom": [[-8.156, 8.139, 0.0], [-8.156, -8.139, 0.0], [0.0, 0.0, 31.681]], "elements": ["O", "O", "O", "O", "O", "O", "O", "O", "Hf", "Hf", "Hf", "Hf", "Hf", "Hf", "Hf", "Hf", "O", "O", "O", "O", "O", "O", "O", "O", "Sr", "Sr", "Sr", "Sr", "O", "O", "O", "O", "O", "O", "O", "O", "Sr", "Sr", "Sr", "Sr", "O", "O", "O", "O", "O", "O", "O", "O", "Hf", "Hf", "Hf", "Hf", "Hf", "Hf", "Hf", "Hf", "O", "O", "O", "O", "O", "O", "O", "O", "Sr", "Sr", "Sr", "Sr", "O", "O", "O", "O", "O", "O", "O", "O", "Sr", "Sr", "Sr", "Sr", "O", "O", "O", "O", "O", "O", "O", "O", "Hf", "Hf", "Hf", "Hf", "Hf", "Hf", "Hf", "Hf", "O", "O", "O", "O", "O", "O", "O", "O", "Sr", "Sr", "Sr", "Sr", "O", "O", "O", "O", "O", "O", "O", "O", "Sr", "Sr", "Sr", "Sr", "Zn", "Zn", "Zn", "Zn", "Zn", "Zn", "Zn", "Zn", "Zn", "Zn", "Zn", "Zn", "Zn", "Zn", "Zn", "Zn", "Zn", "Zn", "Zn", "Zn", "Zn", "Zn", "Zn", "Zn", "Zn", "Zn", "Zn", "Zn", "Zn", "Zn", "Zn", "Zn", "Zn", "Zn", "Zn", "Zn", "Zn", "Zn", "Zn", "Zn", "Zn", "Zn", "Zn", "Zn", "Zn", "Zn", "Zn", "Zn", "Zn", "Zn", "Zn", "Zn", "Zn", "Zn", "Zn", "Zn", "Zn", "Zn", "Zn", "Zn", "Zn", "Zn", "Zn", "Zn", "Zn", "Zn", "Zn", "Zn", "Zn", "Zn", "Zn", "Zn", "Zn", "Zn", "Zn", "Zn", "Zn", "Zn", "Zn", "Zn", "Zn", "Zn", "Zn", "Zn", "Zn", "Zn", "Zn", "Zn", "Zn", "Zn", "Zn", "Zn"], "positions_angstrom": [[-6.122, 2.038, 5.5], [-6.122, -6.101, 5.5], [-12.189, -4.011, 5.71], [-4.033, -4.011, 5.71], [-12.189, -0.052, 5.711], [-4.033, -0.052, 5.711], [-10.022, -2.032, 5.634], [-10.022, 6.107, 5.634], [-6.05, 0.064, 5.914], [-14.206, 0.064, 5.914], [-2.015, -0.028, 5.94], [-10.172, -0.028, 5.94], [-10.172, -4.036, 5.939], [-10.172, 4.103, 5.939], [-6.05, 4.012, 5.914], [-6.05, -4.127, 5.914], [-10.167, -6.102, 6.118], [-10.167, 2.037, 6.118], [-8.111, 0.047, 6.132], [-8.111, -8.092, 6.132], [-8.111, 4.029, 6.132], [-8.111, -4.111, 6.132], [-6.13, 6.108, 6.062], [-6.13, -2.032, 6.062], [-12.262, -2.033, 7.646], [-4.105, -2.033, 7.646], [-8.143, -2.033, 7.68], [-8.143, 6.106, 7.68], [-5.843, 3.756, 7.849], [-5.843, -4.383, 7.849], [-5.844, 0.319, 7.849], [-14.0, 0.319, 7.849], [-10.41, -0.288, 7.866], [-2.254, -0.288, 7.866], [-10.411, -3.78, 7.866], [-10.411, 4.36, 7.866], [-8.049, 2.038, 7.774], [-8.049, -6.101, 7.774], [-3.907, 2.037, 7.86], [-12.064, 2.037, 7.86], [-9.921, -6.104, 9.518], [-9.921, 2.035, 9.518], [-8.105, 4.385, 9.659], [-8.105, -3.754, 9.659], [-8.106, 7.824, 9.66], [-8.106, -0.316, 9.66], [-13.878, -2.034, 9.631], [-5.722, -2.034, 9.631], [-1.977, 0.008, 9.923], [-10.134, 0.008, 9.923], [-6.075, 0.005, 9.916], [-14.231, 0.005, 9.916], [-6.074, 4.066, 9.916], [-6.074, -4.074, 9.916], [-10.134, -4.076, 9.923], [-10.134, 4.063, 9.923], [-6.416, 2.035, 10.115], [-6.416, -6.104, 10.115], [-4.029, 0.302, 10.154], [-12.185, 0.302, 10.154], [-4.029, 3.768, 10.154], [-12.185, 3.768, 10.154], [-10.372, -2.035, 10.237], [-2.215, -2.035, 10.237], [-8.173, -2.031, 11.783], [-8.191, 6.106, 11.784], [-12.295, -2.031, 11.82], [-4.15, -2.03, 11.822], [-9.86, -4.372, 11.956], [-9.852, 3.796, 11.958], [-1.695, 0.292, 11.959], [-9.878, 0.289, 11.952], [-14.472, -0.28, 11.964], [-6.309, -0.318, 11.933], [-6.313, 4.394, 11.954], [-6.303, -3.793, 11.965], [-3.896, 2.03, 11.994], [-12.067, 2.037, 11.996], [-8.017, 2.024, 12.059], [-7.992, -6.098, 12.07], [-5.825, 2.047, 13.606], [-13.924, 2.035, 13.741], [-12.16, -3.737, 13.745], [-3.99, -3.734, 13.736], [-12.172, -0.331, 13.743], [-3.984, -0.324, 13.732], [-9.748, -2.035, 13.765], [-9.714, 6.111, 13.836], [-6.034, -0.002, 14.012], [-14.22, -0.024, 14.022], [-6.057, 4.069, 13.991], [-6.028, -4.04, 14.026], [-1.951, 0.012, 14.015], [-10.127, -0.008, 14.005], [-10.114, -4.075, 14.008], [-10.116, 4.069, 14.021], [-2.34, 2.044, 14.189], [-10.476, 2.031, 14.136], [-8.093, 0.295, 14.269], [-8.076, -7.773, 14.285], [-8.078, 3.733, 14.309], [-8.068, -4.385, 14.294], [-6.33, 6.098, 14.379], [-6.29, -2.031, 14.372], [-12.245, -2.057, 15.78], [-4.085, -1.961, 15.88], [-8.273, -2.001, 15.922], [-8.296, 6.057, 15.985], [-5.754, 3.762, 16.03], [-5.718, -4.329, 16.062], [-5.771, 0.358, 15.96], [-13.926, 0.261, 16.064], [-10.391, -0.298, 16.048], [-2.179, -0.248, 16.062], [-10.31, -3.71, 16.033], [-10.361, 4.314, 16.059], [-7.793, 1.953, 16.101], [-7.775, -6.076, 16.116], [-3.98, 1.984, 16.045], [-12.142, 2.003, 15.918], [-9.555, 1.744, 19.084], [-12.143, 1.948, 19.074], [-13.665, 0.002, 18.07], [-14.866, -2.049, 19.041], [-16.262, -4.283, 19.112], [-13.548, 4.084, 18.058], [-14.718, 2.194, 19.24], [-16.155, 0.093, 19.087], [-17.537, -2.096, 19.25], [-10.561, 4.024, 18.042], [-16.069, 4.526, 19.032], [-17.472, 2.277, 19.068], [-18.497, 0.003, 18.043], [-20.052, -2.136, 19.108], [-16.409, 7.7, 19.053], [-18.456, 4.367, 17.998], [-20.071, 2.814, 19.219], [-20.85, 0.319, 18.951], [-14.344, 6.384, 18.875], [-10.72, -0.291, 18.061], [-20.443, 5.764, 19.026], [-22.061, 3.988, 17.976], [-22.864, 1.847, 19.179], [-9.837, 3.028, 21.334], [-12.304, 3.36, 21.434], [-13.636, 1.167, 21.403], [-15.085, -0.902, 21.474], [-16.471, -3.051, 21.519], [-13.351, 5.778, 21.416], [-14.789, 3.731, 21.403], [-16.18, 1.575, 21.405], [-17.616, -0.524, 21.404], [-18.997, -2.698, 21.435], [-15.92, 6.12, 21.336], [-17.319, 4.021, 21.396], [-18.722, 1.864, 21.35], [-20.118, -0.258, 21.577], [-16.941, 8.5, 21.555], [-18.333, 6.404, 20.341], [-19.75, 4.417, 21.497], [-21.225, 2.19, 21.488], [-22.604, 0.035, 20.964], [-11.182, 0.83, 21.286], [-12.567, -1.299, 21.46], [-14.017, -3.497, 21.006], [-23.692, 2.592, 21.556], [-9.874, 1.437, 23.811], [-12.356, 1.791, 23.811], [-13.774, -0.332, 23.811], [-15.193, -2.456, 23.811], [-16.611, -4.579, 23.811], [-13.42, 4.268, 23.811], [-14.838, 2.145, 23.811], [-16.257, 0.022, 23.811], [-17.675, -2.102, 23.811], [-10.937, 3.914, 23.811], [-15.902, 4.622, 23.811], [-17.321, 2.499, 23.811], [-18.739, 0.376, 23.811], [-20.158, -1.748, 23.811], [-16.966, 7.099, 23.811], [-18.384, 4.976, 23.811], [-19.803, 2.853, 23.811], [-21.221, 0.729, 23.811], [-14.484, 6.745, 23.811], [-11.292, -0.686, 23.811], [-20.867, 5.33, 23.811], [-22.285, 3.207, 23.811], [-23.704, 1.083, 23.811], [-9.755, 2.971, 26.181], [-12.238, 3.324, 26.181], [-13.656, 1.201, 26.181], [-15.075, -0.922, 26.181], [-16.493, -3.045, 26.181], [-13.302, 5.802, 26.181], [-14.72, 3.678, 26.181], [-16.138, 1.555, 26.181], [-17.557, -0.568, 26.181], [-18.976, -2.692, 26.181], [-15.784, 6.156, 26.181], [-17.202, 4.032, 26.181], [-18.621, 1.909, 26.181], [-20.039, -0.214, 26.181], [-16.848, 8.633, 26.181], [-18.266, 6.509, 26.181], [-19.685, 4.386, 26.181], [-21.103, 2.263, 26.181], [-22.522, 0.14, 26.181], [-11.174, 0.847, 26.181], [-12.592, -1.276, 26.181], [-14.011, -3.399, 26.181], [-23.586, 2.617, 26.181]]}, "structure_relaxed_by_DFT": {"cell_angstrom": [[-8.156, 8.139, 0.0], [-8.156, -8.139, 0.0], [0.0, 0.0, 31.681]], "elements": ["O", "O", "O", "O", "O", "O", "O", "O", "Hf", "Hf", "Hf", "Hf", "Hf", "Hf", "Hf", "Hf", "O", "O", "O", "O", "O", "O", "O", "O", "Sr", "Sr", "Sr", "Sr", "O", "O", "O", "O", "O", "O", "O", "O", "Sr", "Sr", "Sr", "Sr", "O", "O", "O", "O", "O", "O", "O", "O", "Hf", "Hf", "Hf", "Hf", "Hf", "Hf", "Hf", "Hf", "O", "O", "O", "O", "O", "O", "O", "O", "Sr", "Sr", "Sr", "Sr", "O", "O", "O", "O", "O", "O", "O", "O", "Sr", "Sr", "Sr", "Sr", "O", "O", "O", "O", "O", "O", "O", "O", "Hf", "Hf", "Hf", "Hf", "Hf", "Hf", "Hf", "Hf", "O", "O", "O", "O", "O", "O", "O", "O", "Sr", "Sr", "Sr", "Sr", "O", "O", "O", "O", "O", "O", "O", "O", "Sr", "Sr", "Sr", "Sr", "Zn", "Zn", "Zn", "Zn", "Zn", "Zn", "Zn", "Zn", "Zn", "Zn", "Zn", "Zn", "Zn", "Zn", "Zn", "Zn", "Zn", "Zn", "Zn", "Zn", "Zn", "Zn", "Zn", "Zn", "Zn", "Zn", "Zn", "Zn", "Zn", "Zn", "Zn", "Zn", "Zn", "Zn", "Zn", "Zn", "Zn", "Zn", "Zn", "Zn", "Zn", "Zn", "Zn", "Zn", "Zn", "Zn", "Zn", "Zn", "Zn", "Zn", "Zn", "Zn", "Zn", "Zn", "Zn", "Zn", "Zn", "Zn", "Zn", "Zn", "Zn", "Zn", "Zn", "Zn", "Zn", "Zn", "Zn", "Zn", "Zn", "Zn", "Zn", "Zn", "Zn", "Zn", "Zn", "Zn", "Zn", "Zn", "Zn", "Zn", "Zn", "Zn", "Zn", "Zn", "Zn", "Zn", "Zn", "Zn", "Zn", "Zn", "Zn", "Zn"], "positions_angstrom": [[-6.122, 2.038, 5.5], [-6.122, -6.101, 5.5], [-12.189, -4.011, 5.71], [-4.033, -4.011, 5.71], [-12.189, -0.052, 5.711], [-4.033, -0.052, 5.711], [-10.022, -2.032, 5.634], [-10.022, 6.107, 5.634], [-6.05, 0.064, 5.914], [-14.206, 0.064, 5.914], [-2.015, -0.028, 5.94], [-10.172, -0.028, 5.94], [-10.172, -4.036, 5.939], [-10.172, 4.103, 5.939], [-6.05, 4.012, 5.914], [-6.05, -4.127, 5.914], [-10.167, -6.102, 6.118], [-10.167, 2.037, 6.118], [-8.111, 0.047, 6.132], [-8.111, -8.092, 6.132], [-8.111, 4.029, 6.132], [-8.111, -4.111, 6.132], [-6.13, 6.108, 6.062], [-6.13, -2.032, 6.062], [-12.262, -2.033, 7.646], [-4.105, -2.033, 7.646], [-8.143, -2.033, 7.68], [-8.143, 6.106, 7.68], [-5.843, 3.756, 7.849], [-5.843, -4.383, 7.849], [-5.844, 0.319, 7.849], [-14.0, 0.319, 7.849], [-10.41, -0.288, 7.866], [-2.254, -0.288, 7.866], [-10.411, -3.78, 7.866], [-10.411, 4.36, 7.866], [-8.049, 2.038, 7.774], [-8.049, -6.101, 7.774], [-3.907, 2.037, 7.86], [-12.064, 2.037, 7.86], [-9.921, -6.104, 9.518], [-9.921, 2.035, 9.518], [-8.105, 4.385, 9.659], [-8.105, -3.754, 9.659], [-8.106, 7.824, 9.66], [-8.106, -0.316, 9.66], [-13.878, -2.034, 9.631], [-5.722, -2.034, 9.631], [-1.977, 0.008, 9.923], [-10.134, 0.008, 9.923], [-6.075, 0.005, 9.916], [-14.231, 0.005, 9.916], [-6.074, 4.066, 9.916], [-6.074, -4.074, 9.916], [-10.134, -4.076, 9.923], [-10.134, 4.063, 9.923], [-6.416, 2.035, 10.115], [-6.416, -6.104, 10.115], [-4.029, 0.302, 10.154], [-12.185, 0.302, 10.154], [-4.029, 3.768, 10.154], [-12.185, 3.768, 10.154], [-10.372, -2.035, 10.237], [-2.215, -2.035, 10.237], [-8.176, -2.035, 11.774], [-8.196, 6.102, 11.78], [-12.299, -2.042, 11.815], [-4.158, -2.031, 11.813], [-9.869, -4.376, 11.948], [-9.858, 3.786, 11.945], [-1.7, 0.306, 11.947], [-9.897, 0.302, 11.939], [-14.482, -0.288, 11.954], [-6.322, -0.318, 11.914], [-6.316, 4.391, 11.947], [-6.313, -3.803, 11.949], [-3.896, 2.033, 11.992], [-12.074, 2.036, 11.993], [-8.03, 2.021, 12.046], [-7.995, -6.096, 12.067], [-5.837, 2.04, 13.598], [-13.946, 2.026, 13.749], [-12.174, -3.75, 13.743], [-4.005, -3.745, 13.696], [-12.191, -0.343, 13.717], [-4.001, -0.309, 13.701], [-9.769, -2.036, 13.719], [-9.746, 6.11, 13.8], [-6.05, -0.003, 13.982], [-14.227, -0.039, 14.01], [-6.07, 4.06, 13.988], [-6.035, -4.044, 14.01], [-1.964, 0.015, 13.994], [-10.153, -0.016, 13.988], [-10.12, -4.07, 13.998], [-10.133, 4.065, 14.005], [-2.341, 2.047, 14.18], [-10.487, 2.025, 14.127], [-8.112, 0.281, 14.232], [-8.088, -7.793, 14.273], [-8.094, 3.729, 14.282], [-8.073, -4.388, 14.268], [-6.353, 6.084, 14.371], [-6.311, -2.035, 14.304], [-12.275, -2.078, 15.763], [-4.113, -1.971, 15.821], [-8.27, -1.969, 15.864], [-8.343, 6.076, 15.951], [-5.774, 3.712, 16.019], [-5.707, -4.291, 16.039], [-5.81, 0.317, 15.93], [-13.93, 0.246, 16.039], [-10.423, -0.312, 16.019], [-2.219, -0.253, 16.024], [-10.297, -3.654, 16.004], [-10.4, 4.321, 16.025], [-7.82, 1.946, 16.044], [-7.735, -6.082, 16.071], [-4.01, 1.94, 15.995], [-12.152, 2.01, 15.892], [-9.603, 1.703, 19.047], [-12.163, 1.961, 19.031], [-13.65, -0.023, 18.053], [-14.88, -2.142, 19.032], [-16.323, -4.353, 19.024], [-13.476, 4.143, 18.068], [-14.72, 2.212, 19.159], [-16.118, 0.076, 18.995], [-17.533, -2.104, 19.146], [-10.652, 4.026, 18.028], [-15.966, 4.596, 18.965], [-17.428, 2.289, 19.027], [-18.492, -0.004, 18.008], [-20.04, -2.0, 19.055], [-16.567, 7.532, 18.984], [-18.33, 4.423, 17.951], [-19.972, 2.925, 19.142], [-20.807, 0.513, 19.01], [-14.307, 6.581, 18.869], [-10.892, -0.307, 18.048], [-20.459, 5.657, 19.004], [-22.128, 3.847, 17.994], [-23.1, 1.574, 19.11], [-9.821, 3.022, 21.32], [-12.283, 3.376, 21.34], [-13.641, 1.211, 21.334], [-15.059, -0.886, 21.365], [-16.483, -3.028, 21.362], [-13.341, 5.782, 21.317], [-14.769, 3.719, 21.319], [-16.171, 1.568, 21.31], [-17.576, -0.541, 21.328], [-18.988, -2.69, 21.337], [-15.905, 6.128, 21.263], [-17.288, 4.022, 21.334], [-18.705, 1.876, 21.298], [-20.066, -0.263, 21.429], [-16.963, 8.53, 21.416], [-18.357, 6.355, 20.375], [-19.732, 4.405, 21.398], [-21.201, 2.222, 21.308], [-22.593, 0.074, 21.259], [-11.204, 0.862, 21.262], [-12.543, -1.267, 21.363], [-14.022, -3.398, 21.238], [-23.674, 2.613, 21.419], [-9.869, 1.455, 23.619], [-12.351, 1.809, 23.619], [-13.769, -0.315, 23.619], [-15.188, -2.438, 23.619], [-16.606, -4.561, 23.619], [-13.415, 4.286, 23.619], [-14.833, 2.162, 23.619], [-16.252, 0.039, 23.619], [-17.67, -2.084, 23.619], [-10.932, 3.932, 23.619], [-15.897, 4.64, 23.619], [-17.316, 2.516, 23.619], [-18.734, 0.393, 23.619], [-20.153, -1.73, 23.619], [-16.961, 7.117, 23.619], [-18.38, 4.994, 23.619], [-19.798, 2.87, 23.619], [-21.216, 0.747, 23.619], [-14.479, 6.763, 23.619], [-11.287, -0.668, 23.619], [-20.862, 5.348, 23.619], [-22.28, 3.224, 23.619], [-23.699, 1.101, 23.619], [-9.75, 2.988, 25.989], [-12.233, 3.342, 25.989], [-13.651, 1.219, 25.989], [-15.07, -0.904, 25.989], [-16.488, -3.028, 25.989], [-13.297, 5.819, 25.989], [-14.715, 3.696, 25.989], [-16.134, 1.573, 25.989], [-17.552, -0.551, 25.989], [-18.971, -2.674, 25.989], [-15.779, 6.173, 25.989], [-17.197, 4.05, 25.989], [-18.616, 1.927, 25.989], [-20.034, -0.197, 25.989], [-16.843, 8.65, 25.989], [-18.261, 6.527, 25.989], [-19.68, 4.404, 25.989], [-21.098, 2.28, 25.989], [-22.517, 0.157, 25.989], [-11.169, 0.865, 25.989], [-12.587, -1.258, 25.989], [-14.006, -3.382, 25.989], [-23.581, 2.634, 25.989]]}, "run_times": ["search of a film's placings with PET-MAD (212 atoms): 261 s on 16 vCPUs (Intel Xeon).", "r²SCAN+rVV10 relaxation of a slab, 5 runs (92 to 212 atoms): 57 to 1,344 s each on 16 vCPUs (AMD EPYC, Intel Xeon).", "r²SCAN+rVV10 levels of a slab (212 atoms): 176 s on 16 vCPUs (AMD EPYC)."]}